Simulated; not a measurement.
{"formula": "Rb6SnF12", "space_group": "R-3", "property": "relaxed structure and formation energy", "method": {"name": "r²SCAN", "program": "dft", "known_error": "On oxides and halides in our tests, it missed measured formation enthalpies by 0.07 eV per atom and volumes by 1% on average. Its competing phases and elements may have used any of our builds. Put on one zero, their energies agreed within 0.13 meV per atom in nine of ten, but about one magnetic run in fifty ended in another state."}, "notes": ["The values with spin–orbit coupling rest on a further run, with no atom moved and the spins started along c. All the others leave it out.", "The hull is built from a list of measured and predicted phases of these elements, in the same method. Most of those were relaxed by a learned potential and then loosely by DFT, which in a few left the potential's cell as it was.", "The states at the Fermi level are averaged over about 0.1 eV.", "A label such as F1 counts that element's sites, in the structure's order.", "The formation energy is relative to bcc Rb, grey Sn and F₂ molecules.", "Our list of phases has no other structure of this formula, so none was compared.", "r²SCAN can give a metal moments that are too large, or that the real one lacks, and can choose the wrong order."], "caution": "Some of these results are doubtful; see the notes after them.", "values": {"formation_energy_eV_per_atom": -2.6, "energy_above_hull_meV_per_atom": 69, "cohesive_energy_eV_per_atom": 3.56, "band_gap_eV": 0.0, "states_at_fermi_level_per_eV_per_atom": 0.76, "unenhanced_sommerfeld_coefficient_mJ_per_K2_per_mol_of_atoms": 1.79, "density_g_per_cm3": 3.41, "volume_Å3_per_atom": 22.05, "magnetic_order": "ferromagnetic", "kind_of_order_is_decided_in_this_method": false, "net_moment_μB_per_formula_unit": 2.0, "formation_energy_with_spin_orbit_eV_per_atom": -2.599, "band_gap_with_spin_orbit_eV": 0.0, "states_at_fermi_level_with_spin_orbit_per_eV_per_atom": 0.76, "dimensions_of_bonding": 3, "is_polar": false, "nearest_neighbours_Å": {"Sn–F": 1.98, "F–F": 2.37, "Rb–F": 2.72}, "neighbours": {"Rb": "7 F at 2.72 to 3.06 Å", "Sn": "6 F at 1.98 Å [SnF₆ octahedron]", "F1": "1 Sn at 1.98 Å and 3 Rb (1 at 2.88, 1 at 2.95 and 1 at 3.06 Å)", "F2": "1 F at 2.37 Å and 4 Rb at 2.72 to 2.79 Å"}, "lowest_mixture_of_other_formulas": [{"formula": "Rb2SnF6", "space_group": "P-3m1", "share_of_atoms": 0.474, "formation_energy_eV_per_atom": -3.0, "structure_is_from": "the Materials Project"}, {"formula": "RbF2", "space_group": "I4/mmm", "share_of_atoms": 0.316, "formation_energy_eV_per_atom": -2.038, "structure_is_from": "Alexandria"}, {"formula": "RbF", "space_group": "Fm-3m", "share_of_atoms": 0.21, "formation_energy_eV_per_atom": -2.87, "structure_is_from": "the Materials Project"}], "energy_above_that_mixture_meV_per_atom": 69}, "structure": {"cell": {"a": 11.566, "c": 10.852}, "sites": [["Rb", "18f", 0.0689, 0.4791, 0.3191], ["Sn", "3a", 0, 0, 0], ["F", "18f", 0.0416, 0.1584, 0.8984], ["F", "18f", 0.0761, 0.2568, 0.3955]], "relaxed_in": "r²SCAN", "before_relaxation": {"source": "a calculated one from the Alexandria database", "space_group": "R-3", "cell": {"a": 11.771, "c": 11.045}, "sites": [["Rb", "18f", 0.0715, 0.4785, 0.3194], ["Sn", "3a", 0, 0, 0], ["F", "18f", 0.0457, 0.1594, 0.8985], ["F", "18f", 0.0723, 0.2546, 0.3957]]}}, "notes_on_the_results": {"notes": ["DFT reaches this structure both by itself and after a learned potential has taken the relaxation's first steps. No distortion of lower symmetry was looked for, except any that an order of spins or orbitals brings, so the crystal may be unstable against one.", "The magnetic order is undecided, since the lowest states are too close to rank with confidence.", "Any gap is under 0.05 eV. Its Fermi level lies less than 0.1 eV above a gap of about 1.1 eV, with 1 electron between them for every 19 atoms, and less than 0.1 eV below a gap of about 4.6 eV, with 2 holes between them for every 19 atoms. The crystal's carriers and moments are those of holes in its anions' p bands. A functional without exact exchange spreads such holes too far, and so can a hybrid on the same symmetric structure. A real crystal would probably trap them, on single anions or in bonds between two, and not be a magnetic metal."]}, "run_times": {"relaxation_and_ground_state": ["The learned potential PET-MAD, first guess at the structure, which DFT may not use (19 atoms): 19 s on 4 vCPUs (AMD EPYC).", "r²SCAN single point, 3 runs (19 atoms): from 16 s (54 k-points, light settings) to 27 s (3×3×3 k-mesh, spin-polarised) on 4 vCPUs (Intel Xeon), summing to 68 s.", "r²SCAN single point, 11 runs (spin-polarised): from 4 s (19 atoms, 54 k-points, light settings) to 2.2 min (38 atoms, 5×5×5 k-mesh) on 16 vCPUs, summing to 7.3 min.", "r²SCAN relaxation, 2 runs (19 atoms, spin-polarised): 28 s (54 k-points, 4 steps) and 40 s (100 k-points, 6 steps) on 16 vCPUs (Intel Xeon).", "r²SCAN single point, 3 runs (19 atoms, 54 k-points, spin-polarised, light settings): 29 s to 7.3 min each on 16 vCPUs (Intel Xeon), summing to 13 min.", "r²SCAN single point with band energies, 2 runs (19 atoms, 250 k-points, spin-polarised): 32 s (bands at 37 k-points) and 48 s (bands at 108 k-points) on 16 vCPUs (Intel Xeon).", "r²SCAN single point with density of states (19 atoms, 54 k-points, 432-point k-mesh for the density of states, spin-polarised): 36 s on 16 vCPUs (Intel Xeon).", "r²SCAN+SOC single point with density of states (19 atoms, 54 k-points, 432-point k-mesh for the density of states): 1.9 min on 16 vCPUs (Intel Xeon).", "Together these used 6.8 vCPU-hours."]}}